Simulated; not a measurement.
{"formula": "Ra2Ca2Sb2O", "space_group": "I4/mmm", "property": "relaxed structure and formation energy", "method": {"name": "r²SCAN+rVV10", "program": "dft", "known_error": "On compounds with a large volume per atom in our tests, it missed measured formation enthalpies by 0.06 eV per atom and volumes by 1.7% on average."}, "notes": ["A learned potential took the relaxation's first steps, and DFT finished it. No distortion of lower symmetry was looked for, except any that an order of spins or orbitals brings, so the crystal may be unstable against one.", "The values with spin–orbit coupling rest on a further run, with no atom moved. All the others leave it out.", "The hull is built from a list of measured and predicted phases of these elements, in the same method. Most of those were relaxed by a learned potential and then loosely by DFT, which in a few left the potential's cell as it was.", "The formation energy is relative to bcc Ra, fcc Ca, rhombohedral Sb and O₂ molecules.", "Our list of phases has no other structure of this formula, so none was compared.", "Nearly all the compounds of Ra from which the hull is built are copies of like elements' compounds, so a missing competing phase is likelier than usual.", "Radium has no stable isotope, so this crystal is radioactive.", "Without spin–orbit coupling, a narrow gap in r²SCAN+rVV10 of a compound of Sb, Te, Hg or Tl can be too wide as well as too narrow.", "With spin–orbit coupling a gap in r²SCAN+rVV10 is usually too narrow, so it needn't be nearer the real one than the gap without."], "structure": {"cell": {"a": 4.946, "c": 18.036}, "sites": [["Ra", "4e", 0, 0, 0.1659], ["Ca", "4c", 0, 0.5, 0], ["Sb", "4e", 0, 0, 0.3773], ["O", "2a", 0, 0, 0]], "relaxed_in": "r²SCAN+rVV10", "before_relaxation": {"source": "a guess, made by putting other elements into another crystal's structure, with its cell estimated from like compounds, by learned potentials and a fit to DFT's volumes", "space_group": "I4/mmm", "cell": {"a": 4.994, "c": 18.228}, "sites": [["Ra", "4e", 0, 0, 0.1643], ["Ca", "4c", 0, 0.5, 0], ["Sb", "4e", 0, 0, 0.3797], ["O", "2a", 0, 0, 0]]}}, "values": {"formation_energy_eV_per_atom": -1.825, "energy_above_hull_meV_per_atom": 0, "cohesive_energy_eV_per_atom": 4.14, "band_gap_eV": 0.75, "gap_is_direct": true, "least_direct_gap_eV": 0.75, "density_g_per_cm3": 5.96, "volume_Å3_per_atom": 31.52, "magnetic_order": "none", "formation_energy_with_spin_orbit_eV_per_atom": -1.829, "band_gap_with_spin_orbit_eV": 0.49, "least_direct_gap_with_spin_orbit_eV": 0.49, "dimensions_of_bonding": 3, "is_polar": false, "nearest_neighbours_Å": {"Ca–O": 2.47, "Ra–O": 2.99, "Ca–Sb": 3.32}, "neighbours": {"Ra": "1 O at 2.99 Å and 5 Sb (4 at 3.58 and 1 at 3.81 Å)", "Ca": "2 O at 2.47 Å (180° apart) and 4 Sb at 3.32 Å", "Sb": "4 Ca at 3.32 Å and 5 Ra (4 at 3.58 and 1 at 3.81 Å)", "O": "4 Ca at 2.47 Å and 2 Ra at 2.99 Å [OCa₄Ra₂ octahedron]"}, "shortest_distances_of_other_pairs_Å": {"Ca–Ca": 3.5, "Ra–Ca": 3.88}, "lowest_mixture_of_other_formulas": [{"formula": "Ra3Sb2", "space_group": "I-42d", "share_of_atoms": 0.476, "formation_energy_eV_per_atom": -1.151, "structure_is_by_analogy": true}, {"formula": "Ca4Sb2O", "space_group": "I4/mmm", "share_of_atoms": 0.333, "formation_energy_eV_per_atom": -1.881, "structure_is_from": "the Materials Project"}, {"formula": "CaO", "space_group": "Fm-3m", "share_of_atoms": 0.191, "formation_energy_eV_per_atom": -3.28, "structure_is_from": "the Materials Project"}], "energy_above_that_mixture_meV_per_atom": -25}, "notes_on_the_results": {"notes": ["The relaxed crystal is itself among the listed phases, one built by analogy with a form of Ba₂Ca₂Sb₂O.", "No moments survive from a start with parallel spins.", "The band gap is direct, at the zone-boundary point k = (0, 0, 1). Here k is in the reciprocal axes of the conventional cell."]}, "run_times": {"relaxation_and_ground_state": ["The learned potential PET-MAD, first guess at the structure, which DFT may not use (7 atoms): 14 s on 4 vCPUs (AMD EPYC).", "r²SCAN+rVV10 single point, 3 runs (7 atoms): from 29 s (75 k-points) to 66 s (75 k-points, spin-polarised) on 4 vCPUs (Intel Xeon), summing to 2.1 min.", "r²SCAN+rVV10 relaxation (7 atoms, 100 k-points, 5 steps): 1.9 min on 4 vCPUs (Intel Xeon).", "r²SCAN+rVV10 single point with band energies, 2 runs (7 atoms, 100 k-points): 21 s (bands at 3 k-points) and 41 s (bands at 61 k-points) on 4 vCPUs (Intel Xeon).", "r²SCAN+rVV10+SOC single point with band energies, 2 runs (7 atoms, 75 k-points): 23 s (bands at 6 k-points) and 84 s (with a search for the band edges over many further k-points) on 16 vCPUs (Intel Xeon).", "Together these used 50 vCPU-minutes."]}}